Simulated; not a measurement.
{"material": "amorphous SiO₂/largely crystalline HfO₂ with an oxide layer of 50% P and 50% Y", "family": "dipole layers between amorphous silica and largely crystalline hafnia", "design": {"dopant": "P", "codopant": "Y", "share": 50}, "added_cations_1e14_per_cm2": {"P": 3.63, "Y": 3.63}, "method": "Learned potentials made this structure. NEP89 quenched the two films, and PET-MAD relaxed them, and then, with every mass set to 25 u, melted the middle of the stack at 5000 K, held it at 3200 K for 4.5 ps, cooled it to 1400 K in 9 ps and then to 100 K, and relaxed it. r²SCAN at 500 eV (PAW, Γ point, dipole correction) then relaxed it for up to 12 steps, towards 0.12 eV/Å. Atoms tagged 0 stayed where the potentials put them, and those tagged 2 moved as one body. A threshold shift is the vacuum step of a blank, which is the same stack with a layer of HfO₂, less this stack's. In trials with P alone, no chain of bonds joined the silica to the hafnia in 3 of 16 cells. The shift of such a cell is that of two separate faces with the oxide between them, and not of a bonded gate stack.", "check_against_measurements": "This method missed its check: for six elements, differences between mean shifts were 0.32 V off, where 0.25 was allowed and predicting no change gives 0.44. That supports a large change's direction, and not its size. The other quantities are unchecked. No measured shift was compared for P. Measured with Y alone, in other stacks: −0.14 V for 0.1 nm of its oxide, and −0.22 V for 0.7 nm (Zheng et al., IEEE Transactions on Electron Devices, 2022).", "limits": "There is no silicon channel, gate metal or fixed charge, and the layer was put at the interface by hand. The potentials have no explicit long-range electrostatics. PET-MAD's energies favour large dipoles more than r²SCAN's do, so it probably exaggerates differences between layers. The slab's free faces can set its gap.", "note": "This is one small glass. Its step scatters by about 0.8 V from glass to glass, so only the mean of many is a prediction. A state's shares are as the DFT code divides it among the atoms, and another division would give other shares.", "caution": "Some of these results are doubtful; see the notes after them.", "zero_of_the_shifts": "The blank only adds HfO₂ to HfO₂, which should shift nothing, yet its vacuum step lies 0.26 ± 0.05 V from that of the stack with no layer, for an unknown cause. So the zero of these shifts is unsure by about that much, and those from the blank were mostly more negative than the measured ones.", "threshold_shift_of_all_cells_V": {"mean": -0.352, "standard_error": 0.103, "cells": 126, "mean_from_the_stack_with_no_layer": -0.091}, "r2SCAN": {"vacuum_step_hafnia_less_silica_eV": -3.682, "slab_gap_eV": 2.051, "highest_filled_state_shares": {"O": 0.96, "Si": 0.03, "Hf": 0.0, "P": 0.0, "Y": 0.01}, "lowest_empty_state_shares": {"O": 0.46, "Si": 0.0, "Hf": 0.54, "P": 0.0, "Y": 0.0}, "threshold_shift_V": 2.007, "largest_force_left_eV_per_angstrom": 0.1, "dopants": {"P": {"effective_coordination_number": 3.95, "oxygen_bond_angstrom": 1.533, "share_of_its_oxygens_on_Si": 0.12, "share_of_its_oxygens_on_Hf": 0.56}, "Y": {"effective_coordination_number": 4.88, "oxygen_bond_angstrom": 2.238, "share_of_its_oxygens_on_Si": 0.39, "share_of_its_oxygens_on_Hf": 0.28}}, "Si_O_Si_bridges": 44, "oxygens_on_one_Si": 8, "O_O_bonds": 0}, "structure_from_the_learned_potentials": {"cell_angstrom": [10.5, 10.5, 30.0], "elements": "O O O Si O O O Si Si Si O O O O Si O O O O O O O O O O Si Si O O O Si Si O Si O O Si O O O Si Si Si O Si O O Si O O O O O O O O Si O Si O O Si Si O Si O Si Si O Si O O O Hf O O Hf O O Hf O O O Hf O O Hf Hf Hf O O Hf Hf O O O Hf Hf O O O O O O O Hf O Hf Hf Hf O O O O O O O Hf O O Hf O O Hf O Hf O O O Hf Hf O Hf O O O O O O O O Hf Hf O O O O P O Y Y Y O P O O O O Y P O O O O O O O P", "tags": "100111011010110110000010100110101110001000001010011100100010110000110111221221111112122221112211212222122111121212221111221121111111212112222121111111111111111111111111", "positions_angstrom": [[6.764, 7.567, 11.364], [8.244, 7.063, 5.282], [1.873, 1.411, 7.101], [2.607, 5.236, 11.286], [0.658, 10.228, 12.088], [2.521, 6.453, 10.24], [1.326, 9.439, 7.37], [7.676, 6.266, 10.984], [9.819, 2.586, 9.799], [7.905, 9.722, 8.577], [5.652, 3.623, 13.392], [9.821, 8.393, 6.56], [9.164, 6.635, 11.332], [1.704, 3.049, 13.362], [4.308, 3.884, 6.49], [2.781, 8.649, 12.085], [5.423, 3.37, 10.53], [9.495, 9.501, 8.906], [7.973, 9.884, 5.366], [5.726, 4.216, 5.766], [7.394, 2.097, 5.634], [3.8, 10.243, 7.595], [9.354, 1.096, 13.184], [7.485, 3.846, 7.683], [7.419, 5.938, 9.402], [7.238, 3.66, 6.07], [0.405, 1.994, 6.85], [0.329, 2.782, 11.059], [7.147, 4.957, 11.822], [1.698, 5.361, 7.837], [10.286, 10.273, 13.492], [2.68, 9.256, 8.218], [2.891, 3.943, 10.306], [2.044, 9.94, 11.328], [8.873, 1.382, 10.377], [7.784, 0.582, 7.696], [1.443, 4.853, 6.306], [3.001, 4.612, 5.796], [5.393, 8.144, 15.56], [8.394, 4.509, 5.292], [8.338, 4.94, 8.541], [3.43, 1.327, 7.49], [1.965, 6.646, 8.776], [0.536, 7.417, 8.833], [6.721, 9.157, 11.267], [4.382, 4.26, 8.094], [9.186, 4.066, 9.598], [0.031, 8.687, 7.962], [7.431, 8.528, 7.538], [2.177, 9.759, 9.728], [5.362, 9.559, 12.001], [5.932, 0.101, 15.398], [0.649, 3.451, 6.213], [0.347, 5.81, 5.503], [6.813, 9.673, 9.737], [4.195, 2.248, 6.403], [9.213, 5.822, 5.818], [9.158, 5.789, 7.445], [6.266, 3.588, 11.914], [9.852, 1.128, 5.97], [3.172, 0.497, 11.943], [0.542, 3.668, 12.459], [8.248, 0.815, 6.142], [3.086, 7.684, 8.157], [8.273, 8.459, 6.123], [10.147, 2.132, 8.245], [3.923, 9.696, 12.605], [4.16, 3.392, 9.494], [3.798, 1.894, 8.962], [8.333, 1.116, 11.893], [9.709, 4.137, 13.275], [7.297, 2.319, 12.136], [9.21, 0.927, 22.443], [5.287, 9.764, 23.144], [5.202, 6.1, 20.718], [4.013, 2.621, 24.341], [5.486, 6.085, 22.831], [10.458, 9.988, 20.356], [9.671, 7.843, 21.885], [1.881, 4.052, 20.487], [3.226, 5.539, 15.573], [9.109, 6.972, 18.007], [5.221, 9.683, 20.9], [2.906, 7.647, 24.087], [3.904, 9.936, 16.653], [1.118, 4.297, 22.648], [5.38, 2.551, 22.801], [7.84, 0.885, 23.979], [0.449, 6.294, 22.631], [1.096, 6.546, 14.696], [3.417, 2.781, 20.066], [0.451, 1.32, 19.293], [2.666, 4.3, 23.95], [3.467, 9.602, 24.536], [8.926, 3.583, 22.062], [7.35, 6.654, 21.879], [0.048, 2.496, 22.908], [4.289, 0.817, 20.072], [6.086, 8.033, 23.632], [6.935, 5.872, 24.328], [3.873, 4.204, 22.305], [6.401, 4.27, 22.424], [0.537, 0.259, 15.005], [8.8, 9.406, 23.941], [1.212, 8.242, 23.178], [10.091, 5.095, 17.908], [8.971, 4.372, 16.614], [4.963, 4.201, 19.866], [6.164, 8.869, 19.09], [8.061, 7.506, 23.502], [1.554, 7.916, 19.318], [9.209, 2.554, 24.46], [3.238, 5.238, 19.387], [1.535, 2.63, 24.513], [1.637, 6.056, 24.392], [1.19, 0.638, 22.972], [7.944, 8.425, 19.964], [7.637, 6.284, 19.933], [7.308, 4.282, 19.727], [4.086, 8.367, 18.927], [10.298, 9.735, 22.379], [3.94, 7.674, 22.429], [7.161, 9.179, 17.4], [7.022, 0.619, 16.948], [6.224, 10.442, 24.718], [7.848, 2.626, 20.628], [9.734, 6.014, 20.146], [2.509, 0.342, 19.193], [5.757, 2.379, 20.667], [3.347, 7.044, 20.287], [2.472, 9.112, 17.864], [1.21, 5.672, 17.04], [7.972, 4.198, 23.826], [6.812, 2.603, 16.447], [6.504, 0.823, 22.414], [1.833, 6.095, 21.216], [6.368, 6.882, 18.515], [6.734, 2.637, 24.309], [9.365, 5.93, 23.838], [3.89, 0.825, 22.465], [4.091, 5.913, 24.35], [9.992, 8.023, 19.574], [2.766, 1.021, 24.112], [5.731, 0.496, 18.635], [3.935, 9.718, 14.225], [1.092, 5.14, 11.91], [0.904, 2.247, 21.022], [5.604, 3.606, 16.533], [8.932, 1.659, 19.371], [3.542, 3.971, 14.03], [9.944, 6.702, 13.292], [7.179, 7.006, 16.342], [2.386, 7.73, 16.479], [4.81, 9.526, 15.482], [0.414, 9.731, 17.41], [7.812, 10.087, 11.999], [0.597, 3.648, 19.032], [6.156, 4.932, 15.99], [7.971, 4.149, 14.569], [10.487, 0.41, 16.44], [8.958, 0.517, 16.378], [0.549, 1.616, 17.208], [8.216, 6.268, 14.621], [5.295, 3.78, 18.036], [4.412, 3.001, 15.871], [9.722, 8.843, 13.804], [3.7, 5.355, 12.404], [2.004, 6.351, 15.871]]}, "structure_after_r2SCAN": {"cell_angstrom": [10.5, 10.5, 30.0], "elements": "O O O Si O O O Si Si Si O O O O Si O O O O O O O O O O Si Si O O O Si Si O Si O O Si O O O Si Si Si O Si O O Si O O O O O O O O Si O Si O O Si Si O Si O Si Si O Si O O O Hf O O Hf O O Hf O O O Hf O O Hf Hf Hf O O Hf Hf O O O Hf Hf O O O O O O O Hf O Hf Hf Hf O O O O O O O Hf O O Hf O O Hf O Hf O O O Hf Hf O Hf O O O O O O O O Hf Hf O O O O P O Y Y Y O P O O O O Y P O O O O O O O P", "tags": "100111011010110110000010100110101110001000001010011100100010110000110111221221111112122221112211212222122111121212221111221121111111212112222121111111111111111111111111", "positions_angstrom": [[6.785, 7.524, 11.407], [8.244, 7.063, 5.282], [1.873, 1.411, 7.101], [2.709, 5.263, 11.295], [0.781, 10.056, 12.068], [2.544, 6.447, 10.233], [1.326, 9.439, 7.37], [7.688, 6.218, 10.996], [9.855, 2.588, 9.773], [7.905, 9.722, 8.577], [5.666, 3.456, 13.268], [9.821, 8.393, 6.56], [9.18, 6.585, 11.332], [1.838, 2.951, 13.26], [4.308, 3.884, 6.49], [2.993, 8.583, 11.983], [5.584, 3.244, 10.433], [9.495, 9.501, 8.906], [7.973, 9.884, 5.366], [5.726, 4.216, 5.766], [7.394, 2.097, 5.634], [3.8, 10.243, 7.595], [9.511, 0.949, 13.191], [7.485, 3.846, 7.683], [7.412, 5.921, 9.419], [7.238, 3.66, 6.07], [0.405, 1.994, 6.85], [0.465, 2.741, 10.946], [7.207, 4.87, 11.817], [1.698, 5.361, 7.837], [10.413, 10.088, 13.449], [2.68, 9.256, 8.218], [3.07, 3.948, 10.391], [2.179, 9.872, 11.308], [8.955, 1.365, 10.388], [7.784, 0.582, 7.696], [1.443, 4.853, 6.306], [3.001, 4.612, 5.796], [5.469, 7.903, 15.393], [8.394, 4.509, 5.292], [8.338, 4.94, 8.541], [3.43, 1.327, 7.49], [1.965, 6.646, 8.776], [0.536, 7.417, 8.833], [6.823, 9.116, 11.287], [4.382, 4.26, 8.094], [9.185, 4.057, 9.612], [0.031, 8.687, 7.962], [7.431, 8.528, 7.538], [2.216, 9.769, 9.72], [5.559, 9.624, 12.134], [6.077, -0.16, 15.289], [0.649, 3.451, 6.213], [0.347, 5.81, 5.503], [6.834, 9.652, 9.766], [4.195, 2.248, 6.403], [9.213, 5.822, 5.818], [9.158, 5.789, 7.445], [6.371, 3.466, 11.837], [9.852, 1.128, 5.97], [3.275, 0.445, 11.95], [0.686, 3.572, 12.356], [8.248, 0.815, 6.142], [3.086, 7.684, 8.157], [8.273, 8.459, 6.123], [10.147, 2.132, 8.245], [4.059, 9.656, 12.586], [4.247, 3.365, 9.473], [3.798, 1.894, 8.962], [8.487, 1.031, 11.9], [9.837, 3.98, 13.162], [7.477, 2.261, 12.216], [9.413, 0.564, 22.278], [5.49, 9.4, 22.978], [5.41, 5.735, 20.554], [4.216, 2.258, 24.176], [5.689, 5.721, 22.666], [10.635, 9.635, 20.209], [9.872, 7.485, 21.735], [2.074, 3.7, 20.313], [3.445, 5.36, 15.623], [9.248, 6.618, 17.888], [5.428, 9.34, 20.746], [3.109, 7.283, 23.922], [4.095, 9.671, 16.63], [1.321, 3.934, 22.483], [5.583, 2.187, 22.636], [8.043, 0.521, 23.814], [0.652, 5.93, 22.466], [1.299, 6.164, 14.569], [3.616, 2.427, 19.905], [0.65, 0.951, 19.135], [2.869, 3.936, 23.785], [3.67, 9.238, 24.371], [9.122, 3.215, 21.903], [7.554, 6.283, 21.722], [0.251, 2.132, 22.743], [4.493, 0.481, 19.914], [6.289, 7.669, 23.467], [7.138, 5.508, 24.163], [4.076, 3.841, 22.14], [6.604, 3.906, 22.259], [0.747, 0.045, 14.928], [9.003, 9.042, 23.776], [1.415, 7.878, 23.013], [10.233, 4.746, 17.736], [9.152, 4.009, 16.431], [5.152, 3.844, 19.68], [6.369, 8.554, 18.93], [8.264, 7.142, 23.337], [1.736, 7.58, 19.206], [9.412, 2.19, 24.295], [3.441, 4.886, 19.215], [1.738, 2.266, 24.348], [1.84, 5.692, 24.227], [1.393, 0.275, 22.807], [8.116, 8.082, 19.839], [7.799, 5.94, 19.759], [7.498, 3.933, 19.57], [4.265, 8.043, 18.805], [10.501, 9.371, 22.214], [4.143, 7.311, 22.264], [7.337, 8.89, 17.23], [7.207, 0.345, 16.809], [6.427, 10.078, 24.553], [8.038, 2.277, 20.463], [9.885, 5.675, 20.014], [2.681, 0.02, 19.099], [5.955, 2.031, 20.515], [3.541, 6.682, 20.115], [2.644, 8.821, 17.774], [1.35, 5.441, 16.959], [8.175, 3.834, 23.661], [6.95, 2.296, 16.199], [6.706, 0.459, 22.249], [2.036, 5.731, 21.058], [6.529, 6.583, 18.359], [6.937, 2.273, 24.144], [9.568, 5.567, 23.673], [4.093, 0.461, 22.3], [4.294, 5.549, 24.185], [10.164, 7.669, 19.416], [2.969, 0.657, 23.946], [5.947, 0.201, 18.502], [3.972, 9.588, 14.212], [1.176, 5.086, 11.871], [1.104, 1.889, 20.86], [5.746, 3.294, 16.343], [9.107, 1.299, 19.22], [3.64, 3.888, 13.949], [10.086, 6.514, 13.218], [7.245, 6.746, 16.137], [2.425, 7.542, 16.325], [4.924, 9.302, 15.386], [0.592, 9.57, 17.376], [8.007, 9.984, 11.957], [0.762, 3.349, 18.908], [6.289, 4.639, 15.857], [8.099, 3.886, 14.382], [10.677, 0.213, 16.339], [9.152, 0.291, 16.274], [0.743, 1.424, 17.09], [8.358, 6.019, 14.518], [5.502, 3.384, 17.872], [4.518, 2.737, 15.716], [9.867, 8.66, 13.808], [3.742, 5.435, 12.465], [2.158, 6.105, 15.791]]}, "notes_on_the_results": {"known_limit": "The melt's height was fixed by an assumed volume for each oxide, mostly near its crystal's, so the added thickness largely repeats that input, and says little about which volumes suit a glass. Also, the blank's own HfO₂ opens about two Si–O–Si bridges a cell, and leaves about four more oxygens on one Si, so a gain in bridges against the blank needn't mean that a layer makes any. "}, "run_times": ["melt and quench of 2 cells with the learned potential PET-MAD, 64 runs (168 atoms): 2,067 to 4,628 s each on 4 vCPUs (AMD EPYC, Intel Xeon).", "r²SCAN relaxation, 128 runs (168 atoms): 126 to 1,154 s each on 16 vCPUs (AMD EPYC, Intel Xeon).", "HSE06 single point, 4 runs (168 atoms): 426 to 1,003 s each on 16 vCPUs (AMD EPYC, Intel Xeon)."]}